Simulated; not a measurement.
{"material": "Al₃Sc(111) on YSi(010) (CrB structure)", "family": "metal films on silicides and a germanide", "design": {"metal": "Al3Sc(111)", "substrate": "YSi(010)"}, "interface": "Al₃Sc(111) on YSi(010) (CrB structure)", "metal_structure": "L1₂", "model": "A clean film on a clean face, at 0 K. It is strained to a common cell with at least six of its atoms to a layer, and never to a smaller one or a multiple of that, even where the two lattices match, so it usually meets the face at many different sites. The work of adhesion is the work to part them, or twice the metal's surface energy if that is less. The contact angle follows from it by the Young–Dupré equation.", "method": "r²SCAN+rVV10 with PAW at 450 eV, in the DFT code. The learned potential PET-MAD searched for the face's reconstruction and the film's placing, and DFT relaxed the lowest that it found, with the ceramic's lower half held and the film's outer layers rigid. There is no dipole correction. Each material's crystal and surface energy, and an insulator's band edges, were calculated once beforehand, and aren't among this design's timed runs.", "check_against_measurements": {"summary": "No measurement of wetting was found for these crystals, so the values are unchecked. On insulating oxides and halides, the same method's changes were 0.73 J/m² off, against 0.84 for predicting none.", "properties": {}}, "warnings": ["The film is perfectly ordered, and none of its elements is let gather at a face. Its contact angle is only formal."], "work_of_adhesion_J_per_m2": 1.85, "work_to_part_J_per_m2": 1.85, "work_to_part_before_sides_relax_J_per_m2": 2.08, "work_to_part_by_PET_MAD_J_per_m2": 1.59, "given_back_as_sides_relax_J_per_m2": {"film": 0.15, "ceramic": 0.08}, "contact_angle_degrees": 76, "metal_surface_energy_J_per_m2": 1.5, "ceramic_surface_energy_mean_of_both_faces_J_per_m2": 1.23, "first_layer_above_highest_ceramic_atom_angstrom": 2.6, "first_layer_to_nearest_ceramic_atom": {"Al–Y": {"least_angstrom": 2.89, "mean_angstrom": 3.15, "film_atoms": 12, "film_atoms_near_the_least": 7, "near_means_within_angstrom": 0.35}, "Al–Si": {"least_angstrom": 2.77, "mean_angstrom": 3.83, "film_atoms": 12, "film_atoms_near_the_least": 1, "near_means_within_angstrom": 0.35}, "Sc–Y": {"least_angstrom": 3.14, "mean_angstrom": 3.26, "film_atoms": 4, "film_atoms_near_the_least": 4, "near_means_within_angstrom": 0.35}, "Sc–Si": {"least_angstrom": 3.4, "mean_angstrom": 3.73, "film_atoms": 4, "film_atoms_near_the_least": 2, "near_means_within_angstrom": 0.35}}, "in_the_top_angstrom_of_a_cell_of_the_bare_face": "1 Y and 1 Si", "area_angstrom2": 114.7, "film_principal_strains": [0.0149, -0.0197], "angle_as_laid_between_film_shortest_in_plane_bond_and_face_shortest_repeat_degrees": 10.5, "k_mesh": [5, 2, 1], "crystals": ["YSi is indexed in Cmcm, with a = 4.275 Å, b = 10.536 Å, c = 3.833 Å, as DFT relaxed it. It started from the Materials Project's entry mp-9972, which PET-MAD relaxed first.", "Al₃Sc is indexed in Pm-3m, with a = 4.079 Å, as DFT relaxed it. It started from the Materials Project's entry mp-2121, which PET-MAD relaxed first."], "structure_relaxed_by_PET_MAD": {"cell_angstrom": [[-4.275, 3.833, 0.0], [-12.825, -15.332, 0.0], [0.0, 0.0, 29.063]], "elements": ["Y", "Y", "Y", "Y", "Y", "Y", "Y", "Si", "Si", "Si", "Si", "Si", "Si", "Si", "Si", "Si", "Si", "Si", "Si", "Si", "Si", "Y", "Y", "Y", "Y", "Y", "Y", "Y", "Y", "Y", "Y", "Y", "Y", "Y", "Y", "Si", "Si", "Si", "Si", "Si", "Si", "Si", "Si", "Si", "Si", "Si", "Si", "Si", "Si", "Y", "Y", "Y", "Y", "Y", "Y", "Y", "Al", "Al", "Al", "Al", "Al", "Al", "Al", "Al", "Al", "Al", "Al", "Al", "Sc", "Sc", "Sc", "Sc", "Al", "Al", "Al", "Al", "Al", "Al", "Al", "Al", "Al", "Al", "Al", "Al", "Sc", "Sc", "Sc", "Sc", "Al", "Al", "Al", "Al", "Al", "Al", "Al", "Al", "Al", "Al", "Al", "Al", "Sc", "Sc", "Sc", "Sc", "Al", "Al", "Al", "Al", "Al", "Al", "Al", "Al", "Al", "Al", "Al", "Al", "Sc", "Sc", "Sc", "Sc"], "positions_angstrom": [[-12.825, -8.625, 5.5], [-8.55, -4.792, 5.5], [-8.55, -8.625, 5.5], [-4.275, -0.958, 5.5], [-4.275, -4.792, 5.5], [-12.825, -12.458, 5.5], [-4.275, 2.875, 5.5], [-14.963, -10.541, 6.094], [-10.688, -6.708, 6.094], [-10.688, -10.541, 6.094], [-6.413, -2.875, 6.094], [-6.413, -6.708, 6.094], [-2.138, 0.958, 6.094], [-6.413, 0.958, 6.094], [-10.688, -12.457, 7.699], [-10.688, -4.791, 7.699], [-10.688, -8.624, 7.699], [-6.413, -0.958, 7.699], [-6.413, -4.791, 7.699], [-14.963, -12.457, 7.699], [-2.138, -0.958, 7.699], [-12.825, -10.541, 8.384], [-8.55, -6.708, 8.384], [-12.825, -6.708, 8.384], [-4.275, -2.875, 8.384], [-8.55, -2.875, 8.384], [-12.825, -14.374, 8.384], [-4.275, 0.958, 8.384], [-10.717, -12.446, 10.732], [-10.641, -4.849, 10.737], [-10.66, -8.653, 10.744], [-6.419, -0.959, 10.666], [-6.391, -4.839, 10.689], [-15.02, -12.424, 10.717], [-2.175, -0.928, 10.697], [-12.861, -10.54, 11.406], [-8.484, -6.772, 11.454], [-12.795, -6.731, 11.414], [-4.284, -2.88, 11.331], [-8.522, -2.918, 11.368], [-12.901, -14.332, 11.428], [-4.32, 0.986, 11.382], [-12.822, -8.635, 12.973], [-8.442, -4.811, 12.962], [-8.471, -8.741, 13.054], [-4.304, -0.95, 12.886], [-4.271, -4.814, 12.852], [-12.924, -12.396, 13.022], [-4.391, 2.899, 12.96], [-15.077, -10.506, 13.695], [-10.547, -6.764, 13.766], [-10.706, -10.572, 13.755], [-6.356, -2.847, 13.624], [-6.306, -6.803, 13.8], [-2.275, 1.023, 13.782], [-6.498, 0.902, 13.664], [-20.95, -11.555, 16.295], [-28.27, -24.956, 16.537], [-27.534, -19.188, 16.57], [-22.029, -17.19, 16.363], [-20.321, -8.687, 16.306], [-27.896, -22.125, 16.649], [-26.971, -16.345, 16.384], [-21.496, -14.408, 16.279], [-18.182, -10.633, 16.528], [-29.992, -20.178, 15.702], [-24.905, -18.198, 16.478], [-23.632, -12.495, 16.312], [-18.772, -13.438, 16.605], [-30.474, -23.136, 16.322], [-25.354, -21.024, 16.31], [-24.273, -15.395, 16.504], [-19.905, -14.774, 18.81], [-18.779, -9.016, 18.77], [-26.3, -22.396, 18.818], [-25.296, -16.668, 18.808], [-19.334, -11.859, 18.846], [-31.086, -21.49, 18.796], [-25.817, -19.517, 18.797], [-24.71, -13.756, 18.786], [-21.438, -9.986, 18.837], [-28.964, -23.397, 18.814], [-27.97, -17.596, 18.787], [-22.562, -15.689, 18.779], [-22.004, -12.814, 18.815], [-16.647, -10.964, 18.868], [-28.48, -20.497, 18.911], [-23.132, -18.554, 18.851], [-17.745, -12.197, 21.207], [-29.502, -21.78, 21.207], [-24.158, -19.864, 21.207], [-23.089, -14.114, 21.207], [-22.555, -11.239, 21.207], [-30.036, -24.655, 21.207], [-28.967, -18.905, 21.207], [-23.624, -16.989, 21.207], [-20.417, -13.156, 21.207], [-32.174, -22.738, 21.207], [-26.83, -20.822, 21.207], [-25.761, -15.072, 21.207], [-19.883, -10.281, 21.207], [-27.364, -23.697, 21.207], [-26.296, -17.947, 21.207], [-20.952, -16.03, 21.207], [-20.952, -11.558, 23.562], [-28.433, -24.974, 23.562], [-27.364, -19.225, 23.562], [-22.02, -17.308, 23.562], [-20.417, -8.684, 23.562], [-27.899, -22.1, 23.562], [-26.83, -16.35, 23.562], [-21.486, -14.433, 23.562], [-18.28, -10.6, 23.562], [-30.036, -20.183, 23.562], [-24.692, -18.266, 23.562], [-23.624, -12.517, 23.562], [-18.814, -13.475, 23.562], [-30.57, -23.058, 23.562], [-25.227, -21.141, 23.562], [-24.158, -15.392, 23.562]]}, "structure_relaxed_by_DFT": {"cell_angstrom": [[-4.275, 3.833, 0.0], [-12.825, -15.332, 0.0], [0.0, 0.0, 29.063]], "elements": ["Y", "Y", "Y", "Y", "Y", "Y", "Y", "Si", "Si", "Si", "Si", "Si", "Si", "Si", "Si", "Si", "Si", "Si", "Si", "Si", "Si", "Y", "Y", "Y", "Y", "Y", "Y", "Y", "Y", "Y", "Y", "Y", "Y", "Y", "Y", "Si", "Si", "Si", "Si", "Si", "Si", "Si", "Si", "Si", "Si", "Si", "Si", "Si", "Si", "Y", "Y", "Y", "Y", "Y", "Y", "Y", "Al", "Al", "Al", "Al", "Al", "Al", "Al", "Al", "Al", "Al", "Al", "Al", "Sc", "Sc", "Sc", "Sc", "Al", "Al", "Al", "Al", "Al", "Al", "Al", "Al", "Al", "Al", "Al", "Al", "Sc", "Sc", "Sc", "Sc", "Al", "Al", "Al", "Al", "Al", "Al", "Al", "Al", "Al", "Al", "Al", "Al", "Sc", "Sc", "Sc", "Sc", "Al", "Al", "Al", "Al", "Al", "Al", "Al", "Al", "Al", "Al", "Al", "Al", "Sc", "Sc", "Sc", "Sc"], "positions_angstrom": [[-12.825, -8.625, 5.5], [-8.55, -4.792, 5.5], [-8.55, -8.625, 5.5], [-4.275, -0.958, 5.5], [-4.275, -4.792, 5.5], [-12.825, -12.458, 5.5], [-4.275, 2.875, 5.5], [-14.963, -10.541, 6.094], [-10.688, -6.708, 6.094], [-10.688, -10.541, 6.094], [-6.413, -2.875, 6.094], [-6.413, -6.708, 6.094], [-2.138, 0.958, 6.094], [-6.413, 0.958, 6.094], [-10.688, -12.457, 7.699], [-10.688, -4.791, 7.699], [-10.688, -8.624, 7.699], [-6.413, -0.958, 7.699], [-6.413, -4.791, 7.699], [-14.963, -12.457, 7.699], [-2.138, -0.958, 7.699], [-12.825, -10.541, 8.384], [-8.55, -6.708, 8.384], [-12.825, -6.708, 8.384], [-4.275, -2.875, 8.384], [-8.55, -2.875, 8.384], [-12.825, -14.374, 8.384], [-4.275, 0.958, 8.384], [-10.715, -12.439, 10.73], [-10.638, -4.839, 10.73], [-10.662, -8.642, 10.739], [-6.419, -0.956, 10.678], [-6.389, -4.82, 10.694], [-15.019, -12.418, 10.709], [-2.175, -0.931, 10.694], [-12.861, -10.532, 11.397], [-8.479, -6.758, 11.429], [-12.796, -6.72, 11.404], [-4.28, -2.878, 11.356], [-8.525, -2.895, 11.38], [-12.899, -14.329, 11.407], [-4.316, 0.978, 11.372], [-12.82, -8.628, 12.945], [-8.454, -4.81, 12.938], [-8.467, -8.709, 13.006], [-4.306, -0.945, 12.902], [-4.264, -4.799, 12.899], [-12.924, -12.393, 12.993], [-4.38, 2.904, 12.908], [-15.088, -10.507, 13.678], [-10.546, -6.75, 13.731], [-10.699, -10.554, 13.729], [-6.357, -2.858, 13.644], [-6.318, -6.785, 13.777], [-2.262, 1.029, 13.743], [-6.489, 0.939, 13.678], [-20.935, -11.587, 16.261], [-28.266, -24.968, 16.524], [-27.509, -19.184, 16.54], [-22.009, -17.179, 16.316], [-20.328, -8.723, 16.298], [-27.868, -22.149, 16.618], [-26.944, -16.313, 16.347], [-21.479, -14.42, 16.279], [-18.187, -10.655, 16.498], [-29.974, -20.184, 15.709], [-24.887, -18.184, 16.465], [-23.627, -12.494, 16.353], [-18.758, -13.461, 16.621], [-30.469, -23.152, 16.31], [-25.329, -21.026, 16.298], [-24.246, -15.377, 16.528], [-19.897, -14.778, 18.824], [-18.786, -9.036, 18.77], [-26.302, -22.388, 18.83], [-25.286, -16.668, 18.815], [-19.335, -11.856, 18.849], [-31.09, -21.488, 18.805], [-25.814, -19.507, 18.802], [-24.706, -13.752, 18.805], [-21.429, -9.988, 18.844], [-28.959, -23.393, 18.811], [-27.952, -17.597, 18.773], [-22.547, -15.69, 18.79], [-21.997, -12.82, 18.794], [-16.64, -10.961, 18.842], [-28.477, -20.498, 18.874], [-23.121, -18.551, 18.825], [-17.748, -12.193, 21.196], [-29.505, -21.776, 21.196], [-24.161, -19.859, 21.196], [-23.092, -14.11, 21.196], [-22.558, -11.235, 21.196], [-30.039, -24.651, 21.196], [-28.97, -18.901, 21.196], [-23.627, -16.984, 21.196], [-20.42, -13.151, 21.196], [-32.177, -22.734, 21.196], [-26.833, -20.818, 21.196], [-25.764, -15.068, 21.196], [-19.886, -10.276, 21.196], [-27.367, -23.692, 21.196], [-26.299, -17.943, 21.196], [-20.955, -16.026, 21.196], [-20.955, -11.554, 23.551], [-28.436, -24.97, 23.551], [-27.367, -19.22, 23.551], [-22.024, -17.304, 23.551], [-20.42, -8.679, 23.551], [-27.902, -22.095, 23.551], [-26.833, -16.346, 23.551], [-21.489, -14.429, 23.551], [-18.283, -10.596, 23.551], [-30.039, -20.179, 23.551], [-24.696, -18.262, 23.551], [-23.627, -12.512, 23.551], [-18.817, -13.471, 23.551], [-30.574, -23.054, 23.551], [-25.23, -21.137, 23.551], [-24.161, -15.387, 23.551]]}, "notes_on_the_results": {"warnings": ["The ceramic's top, from which the height is taken, is at its highest Y, and 0.20 Å above the bare face's. Of the atoms in its outer 1 Å, 6 of 7 Y have risen by 0.11 to 0.21 Å. The rest have kept their heights within 0.1 Å."]}, "run_times": ["search of a film's placings with PET-MAD (120 atoms): 92 s on 16 vCPUs (AMD EPYC).", "r²SCAN+rVV10 relaxation of a slab, 5 runs (56 to 120 atoms): 38 to 294 s each on 16 vCPUs (AMD EPYC)."]}